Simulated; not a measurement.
{"formula": "CaGa2P2", "space_group": "R-3m", "property": "relaxed structure and formation energy", "method": {"name": "r²SCAN", "program": "dft", "known_error": "On compounds other than oxides and halides in our tests, it missed measured formation enthalpies by 0.06 eV per atom and volumes by 1.6% on average. Its competing phases and elements may have used any of our builds. Put on one zero, their energies agreed within 0.13 meV per atom in nine of ten, but about one magnetic run in fifty ended in another state."}, "notes": ["A learned potential took the relaxation's first steps, and DFT finished it. No distortion of lower symmetry was looked for, except any that an order of spins or orbitals brings, so the crystal may be unstable against one.", "The hull is built from a list of measured and predicted phases of these elements, in the same method. Most of those were relaxed by a learned potential and then loosely by DFT, which in a few left the potential's cell as it was.", "The formation energy is relative to fcc Ca, α-Ga and black P (measured enthalpies usually start from red P or else from white P, which lies higher)."], "caution": "Some of these results are doubtful; see the notes after them.", "structure": {"cell": {"a": 3.849, "c": 24.508}, "sites": [["Ca", "3a", 0, 0, 0], ["Ga", "6c", 0, 0, 0.4503], ["P", "6c", 0, 0, 0.2563]], "relaxed_in": "r²SCAN", "before_relaxation": {"source": "a guess, made by putting other elements into another crystal's structure, and relaxing or resizing it with learned potentials", "space_group": "R-3m", "cell": {"a": 3.849, "c": 24.475}, "sites": [["Ca", "3a", 0, 0, 0], ["Ga", "6c", 0, 0, 0.4504], ["P", "6c", 0, 0, 0.2563]]}}, "values": {"formation_energy_eV_per_atom": -0.811, "energy_above_hull_meV_per_atom": 0, "cohesive_energy_eV_per_atom": 3.72, "band_gap_eV": 0.38, "gap_is_direct": false, "least_direct_gap_eV": 1.1, "density_g_per_cm3": 3.83, "volume_Å3_per_atom": 20.97, "magnetic_order": "none", "dimensions_of_bonding": 3, "is_polar": false, "nearest_neighbours_Å": {"Ga–P": 2.43, "Ca–P": 2.92}, "neighbours": {"Ca": "6 P at 2.92 Å [CaP₆ octahedron, angles 83 to 97°]", "Ga": "3 P at 2.43 Å and 1 Ga at 2.44 Å [GaP₃, with angles of 105°]", "P": "3 Ga at 2.43 Å and 3 Ca at 2.92 Å"}, "shortest_distances_of_other_pairs_Å": {"Ca–Ga": 3.63, "Ca–Ca": 3.85}, "lowest_mixture_of_other_formulas": [{"formula": "Ca3Ga2P4", "space_group": "C2/c", "share_of_atoms": 0.514, "formation_energy_eV_per_atom": -1.05, "structure_is_from": "the Materials Project"}, {"formula": "GaP", "space_group": "F-43m", "share_of_atoms": 0.343, "formation_energy_eV_per_atom": -0.526, "structure_is_from": "the Materials Project"}, {"formula": "CaGa4", "space_group": "I4/mmm", "share_of_atoms": 0.143, "formation_energy_eV_per_atom": -0.422, "structure_is_from": "the Materials Project"}], "energy_above_that_mixture_meV_per_atom": -31}, "measured": ["Measured on CaGa2P2 (hexagonal, P63/mmc): density 3.853 g/cm³ (single crystal, 200 K, X-ray density)."], "notes_on_the_results": {"notes": ["With a gap as narrow as this crystal's, r²SCAN can put the wrong valley lowest, as it does in Ge.", "Through its 6 P, Ca shares edges with 6 Ca and 6 Ga, and corners with 6 Ga. Through its 3 P, Ga shares edges with 3 Ca, and corners with 3 Ca and 6 Ga (Ga–P–Ga 105°).", "Another structure of this formula, one from the Materials Project in space group P6_3/mmc, lies 3 meV per atom below the crystal, which counts as a tie, and has nearly the same volume.", "The relaxed crystal is itself among the listed phases, one built by analogy with a form of CaGa₂As₂.", "No moments survive from a start with parallel spins.", "The band gap is indirect, from the zone-boundary point k = (0, 0, 1.5) to the zone-boundary point k = (0, 0.5, 1). The least direct gap lies at the zone-boundary point k = (0, 0, 1.5). Here k is in the reciprocal axes of the conventional cell.", "In r²SCAN, a gap as narrow as this crystal's is often half the real one, or less."]}, "run_times": {"relaxation_and_ground_state": ["The learned potential PET-MAD, first guess at the structure, which DFT may not use (5 atoms): 11 s on 4 vCPUs (AMD EPYC).", "r²SCAN single point, 2 runs (5 atoms): 6 s (100 k-points, spin-polarised) and 6 s (432 k-points) on 4 vCPUs (AMD EPYC).", "r²SCAN relaxation (5 atoms, 100 k-points, 4 steps): 7 s on 4 vCPUs (AMD EPYC).", "r²SCAN single point with band energies, 2 runs (5 atoms, 256 k-points): 5 s (bands at 51 k-points) and 10 s (bands at 151 k-points) on 4 vCPUs (AMD EPYC).", "Together these used 3.0 vCPU-minutes."]}}